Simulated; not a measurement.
{"material": "amorphous Si₀.₆Ta₀.₄O₁.₈₉N₀.₂₁ on GaN", "family": "amorphous insulators on GaN and silicon carbide", "design": {"channel": "GaN", "host": "Si", "guest": "Ta", "share": 0.4, "nitrogen": 0.1}, "what": "one periodic stack of amorphous Si₀.₆Ta₀.₄O₁.₈₉N₀.₂₁ and GaN(0001), with two interfaces", "formula": "Ga120Ta15H18N129O77Si22", "method": "Quenched from the melt with the learned potential PET-MAD, and partly relaxed in r²SCAN with the channel's inner planes held. The barriers use this stack's line-up, HSE06 edges for the channel, and dielectric-dependent PBE0 edges for the vibrating glass. The channel is two mirrored halves, whose backs are capped with hydrogen and face each other across a gap.", "check_against_measurements": {"summary": "Barriers for holes were compared with 18 photoemission values from three groups, mostly of simple oxides on GaN. A change of insulator within one group's values was 0.63 eV off, against 1.03 eV for predicting no change, but among the metal oxides alone it was hardly better than predicting no change. Barriers for electrons failed the same check (1.6 eV off, no better than no change), and oxynitrides, the interface's own dipole and the other properties are unchecked.", "properties": {"barrier for holes": {"bar": "missed, with an error in a change of 0.63 eV, where 0.5 was allowed and predicting no change gives 1.03", "least_change_taken_as_resolved": "0.65 eV"}}, "failed": {"barrier for electrons": "an error in a change of 1.63 eV, against a bar of 0.50 and 1.60 for predicting no change"}}, "known_limit": "Against 12 measured cases on GaN and SiC, ten of this method's conduction edges were within about 0.8 eV, as often high as low. MgO's was about 3 eV too low, and that of an oxide of Al and Ti 1.5 eV too high. So a change in the barrier for electrons between insulators was no better than predicting none.", "caveats": ["By our own rule, a cell is partly crystallised if its cations' strongest Bragg peak is over half a perfect crystal's. Glassy ones have 0.15 to 0.4 of it, and some lie between.", "The hybrid's gaps of these glasses can miss those of real films by about 2 eV either way. Silica's is 9.9 eV against a measured 8.9 (Afanas'ev and Stesmans, 2000), and MgO's barriers on GaN are 2.3 eV for holes and 0.1 for electrons, against a measured 1.2 and 2.8 (Supardan and colleagues, 2019)."], "against_photoemission": "This very pair wasn't compared. In the check's SiO₂ on GaN, the barrier for holes is within 0.1 eV of the median of 2 series of measurements (whose values span 1.2 eV). Nitrogen moves the valence edge, and this design may miss by another amount.", "quench_ps": 13.8, "partly_crystallised": false, "strongest_bragg_peak_of_the_cations": 0.218, "barriers_ev": {"electrons": 1.641, "holes": 1.504}, "r2scan_gap_at_one_k_point_ev": 1.94, "largest_force_left_ev_angstrom": 0.064, "structure_from_learned_potential": {"lattice_angstrom": [[9.567, 5.524, 0.0], [-9.567, 5.524, 0.0], [0.0, 0.0, 47.932]], "sites_fractional": [["Ga", 0.0037, 0.5021, 0.5839], ["Ga", 0.1661, 0.8341, 0.5826], ["Ga", 0.0019, 0.0049, 0.5861], ["Ga", 0.1676, 0.3348, 0.5825], ["Ga", 0.3383, 0.6694, 0.586], ["Ga", 0.3314, 0.1684, 0.5845], ["Ga", 0.5003, 0.5027, 0.5855], ["Ga", 0.6688, 0.8434, 0.5855], ["Ga", 0.4944, 0.998, 0.5892], ["Ga", 0.6655, 0.336, 0.5867], ["Ga", 0.8341, 0.6694, 0.5839], ["Ga", 0.8373, 0.1701, 0.5879], ["N", 0.1719, 0.6684, 0.5715], ["N", 0.3352, 0.0023, 0.5716], ["N", 0.1673, 0.1664, 0.5705], ["N", 0.336, 0.5035, 0.5716], ["N", 0.5, 0.8381, 0.5722], ["N", 0.4996, 0.3354, 0.5721], ["N", 0.669, 0.6735, 0.5726], ["N", 0.8357, 0.0049, 0.5719], ["N", 0.6654, 0.1666, 0.5755], ["N", 0.834, 0.5019, 0.5721], ["N", 0.9973, 0.8361, 0.5716], ["N", 0.9985, 0.3357, 0.5711], ["Ga", 0.168, 0.6665, 0.531], ["Ga", 0.335, 0.0008, 0.5313], ["Ga", 0.1667, 0.1658, 0.5306], ["Ga", 0.334, 0.501, 0.5311], ["Ga", 0.4998, 0.8345, 0.5317], ["Ga", 0.4998, 0.3335, 0.5315], ["Ga", 0.6668, 0.6681, 0.5314], ["Ga", 0.834, 0.0011, 0.5317], ["Ga", 0.6664, 0.1659, 0.5329], ["Ga", 0.833, 0.4997, 0.5312], ["Ga", 0.9992, 0.8343, 0.5309], ["Ga", 0.9989, 0.3329, 0.5309], ["N", 0.0, 0.5, 0.5178], ["N", 0.1667, 0.8333, 0.5178], ["N", 0.0, 0.0, 0.5178], ["N", 0.1667, 0.3333, 0.5178], ["N", 0.3333, 0.6667, 0.5178], ["N", 0.3333, 0.1667, 0.5178], ["N", 0.5, 0.5, 0.5178], ["N", 0.6667, 0.8333, 0.5178], ["N", 0.5, 0.0, 0.5178], ["N", 0.6667, 0.3333, 0.5178], ["N", 0.8333, 0.6667, 0.5178], ["N", 0.8333, 0.1667, 0.5178], ["Ga", 0.0, 0.5, 0.477], ["Ga", 0.1667, 0.8333, 0.477], ["Ga", 0.0, 0.0, 0.477], ["Ga", 0.1667, 0.3333, 0.477], ["Ga", 0.3333, 0.6667, 0.477], ["Ga", 0.3333, 0.1667, 0.477], ["Ga", 0.5, 0.5, 0.477], ["Ga", 0.6667, 0.8333, 0.477], ["Ga", 0.5, 0.0, 0.477], ["Ga", 0.6667, 0.3333, 0.477], ["Ga", 0.8333, 0.6667, 0.477], ["Ga", 0.8333, 0.1667, 0.477], ["N", 0.1667, 0.6667, 0.4636], ["N", 0.3333, 1.0, 0.4636], ["N", 0.1667, 0.1667, 0.4636], ["N", 0.3333, 0.5, 0.4636], ["N", 0.5, 0.8333, 0.4636], ["N", 0.5, 0.3333, 0.4636], ["N", 0.6667, 0.6667, 0.4636], ["N", 0.8333, 1.0, 0.4636], ["N", 0.6667, 0.1667, 0.4636], ["N", 0.8333, 0.5, 0.4636], ["N", 0.0, 0.8333, 0.4636], ["N", 1.0, 0.3333, 0.4636], ["Ga", 0.1667, 0.6667, 0.4228], ["Ga", 0.3333, 1.0, 0.4228], ["Ga", 0.1667, 0.1667, 0.4228], ["Ga", 0.3333, 0.5, 0.4228], ["Ga", 0.5, 0.8333, 0.4228], ["Ga", 0.5, 0.3333, 0.4228], ["Ga", 0.6667, 0.6667, 0.4228], ["Ga", 0.8333, 1.0, 0.4228], ["Ga", 0.6667, 0.1667, 0.4228], ["Ga", 0.8333, 0.5, 0.4228], ["Ga", 0.0, 0.8333, 0.4228], ["Ga", 1.0, 0.3333, 0.4228], ["N", 0.0, 0.5, 0.4095], ["N", 0.1667, 0.8333, 0.4095], ["N", 0.0, 0.0, 0.4095], ["N", 0.1667, 0.3333, 0.4095], ["N", 0.3333, 0.6667, 0.4095], ["N", 0.3333, 0.1667, 0.4095], ["N", 0.5, 0.5, 0.4095], ["N", 0.6667, 0.8333, 0.4095], ["N", 0.5, 0.0, 0.4095], ["N", 0.6667, 0.3333, 0.4095], ["N", 0.8333, 0.6667, 0.4095], ["N", 0.8333, 0.1667, 0.4095], ["Ga", 0.0, 0.5, 0.3686], ["Ga", 0.1667, 0.8333, 0.3686], ["Ga", 0.0, 0.0, 0.3686], ["Ga", 0.1667, 0.3333, 0.3686], ["Ga", 0.3333, 0.6667, 0.3686], ["Ga", 0.3333, 0.1667, 0.3686], ["Ga", 0.5, 0.5, 0.3686], ["Ga", 0.6667, 0.8333, 0.3686], ["Ga", 0.5, 0.0, 0.3686], ["Ga", 0.6667, 0.3333, 0.3686], ["Ga", 0.8333, 0.6667, 0.3686], ["Ga", 0.8333, 0.1667, 0.3686], ["N", 0.1667, 0.6667, 0.3553], ["N", 0.3333, 1.0, 0.3553], ["N", 0.1667, 0.1667, 0.3553], ["N", 0.3333, 0.5, 0.3553], ["N", 0.5, 0.8333, 0.3553], ["N", 0.5, 0.3333, 0.3553], ["N", 0.6667, 0.6667, 0.3553], ["N", 0.8333, 1.0, 0.3553], ["N", 0.6667, 0.1667, 0.3553], ["N", 0.8333, 0.5, 0.3553], ["N", 0.0, 0.8333, 0.3553], ["N", 1.0, 0.3333, 0.3553], ["H", 0.3333, 1.0, 0.334], ["H", 0.1667, 0.1667, 0.334], ["H", 0.3333, 0.5, 0.334], ["H", 0.5, 0.8333, 0.334], ["H", 0.6667, 0.6667, 0.334], ["H", 0.6667, 0.1667, 0.334], ["H", 0.8333, 0.5, 0.334], ["H", 0.0, 0.8333, 0.334], ["H", 1.0, 0.3333, 0.334], ["Ga", 0.0002, 0.4991, 0.0007], ["Ga", 0.1654, 0.8395, 0.0012], ["Ga", 0.9991, 0.9964, 0.0006], ["Ga", 0.1656, 0.3299, 0.9979], ["Ga", 0.3349, 0.659, 0.9977], ["Ga", 0.3345, 0.1645, 0.0001], ["Ga", 0.5029, 0.4961, 0.0023], ["Ga", 0.6645, 0.8252, 0.9995], ["Ga", 0.4878, 0.9938, 0.9966], ["Ga", 0.6678, 0.3297, 0.0025], ["Ga", 0.835, 0.6652, 0.0023], ["Ga", 0.8296, 0.1586, 0.0015], ["N", 0.1691, 0.6678, 0.0112], ["N", 0.3349, 0.0016, 0.0149], ["N", 0.1672, 0.1659, 0.0125], ["N", 0.3327, 0.4926, 0.0132], ["N", 0.4973, 0.8307, 0.0109], ["N", 0.5028, 0.3312, 0.0149], ["N", 0.6655, 0.6624, 0.0151], ["N", 0.8281, 0.993, 0.0138], ["N", 0.6607, 0.1579, 0.0124], ["N", 0.8341, 0.4969, 0.0143], ["N", 0.9974, 0.8323, 0.0149], ["N", 0.9992, 0.3297, 0.0128], ["Ga", 0.1679, 0.6675, 0.0533], ["Ga", 0.3347, 0.001, 0.0545], ["Ga", 0.1673, 0.1671, 0.0535], ["Ga", 0.3329, 0.4988, 0.054], ["Ga", 0.4997, 0.8335, 0.0527], ["Ga", 0.5, 0.333, 0.0549], ["Ga", 0.6665, 0.6666, 0.0549], ["Ga", 0.8323, 0.9984, 0.0543], ["Ga", 0.6648, 0.1642, 0.0538], ["Ga", 0.8335, 0.4997, 0.0548], ["Ga", 0.0, 0.8338, 0.0549], ["Ga", 0.0006, 0.3328, 0.0539], ["N", 0.0, 0.5, 0.0675], ["N", 0.1667, 0.8333, 0.0675], ["N", 0.0, 0.0, 0.0675], ["N", 0.1667, 0.3333, 0.0675], ["N", 0.3333, 0.6667, 0.0675], ["N", 0.3333, 0.1667, 0.0675], ["N", 0.5, 0.5, 0.0675], ["N", 0.6667, 0.8333, 0.0675], ["N", 0.5, 0.0, 0.0675], ["N", 0.6667, 0.3333, 0.0675], ["N", 0.8333, 0.6667, 0.0675], ["N", 0.8333, 0.1667, 0.0675], ["Ga", 0.0, 0.5, 0.1084], ["Ga", 0.1667, 0.8333, 0.1084], ["Ga", 0.0, 0.0, 0.1084], ["Ga", 0.1667, 0.3333, 0.1084], ["Ga", 0.3333, 0.6667, 0.1084], ["Ga", 0.3333, 0.1667, 0.1084], ["Ga", 0.5, 0.5, 0.1084], ["Ga", 0.6667, 0.8333, 0.1084], ["Ga", 0.5, 0.0, 0.1084], ["Ga", 0.6667, 0.3333, 0.1084], ["Ga", 0.8333, 0.6667, 0.1084], ["Ga", 0.8333, 0.1667, 0.1084], ["N", 0.1667, 0.6667, 0.1217], ["N", 0.3333, 1.0, 0.1217], ["N", 0.1667, 0.1667, 0.1217], ["N", 0.3333, 0.5, 0.1217], ["N", 0.5, 0.8333, 0.1217], ["N", 0.5, 0.3333, 0.1217], ["N", 0.6667, 0.6667, 0.1217], ["N", 0.8333, 1.0, 0.1217], ["N", 0.6667, 0.1667, 0.1217], ["N", 0.8333, 0.5, 0.1217], ["N", 0.0, 0.8333, 0.1217], ["N", 1.0, 0.3333, 0.1217], ["Ga", 0.1667, 0.6667, 0.1626], ["Ga", 0.3333, 1.0, 0.1626], ["Ga", 0.1667, 0.1667, 0.1626], ["Ga", 0.3333, 0.5, 0.1626], ["Ga", 0.5, 0.8333, 0.1626], ["Ga", 0.5, 0.3333, 0.1626], ["Ga", 0.6667, 0.6667, 0.1626], ["Ga", 0.8333, 1.0, 0.1626], ["Ga", 0.6667, 0.1667, 0.1626], ["Ga", 0.8333, 0.5, 0.1626], ["Ga", 0.0, 0.8333, 0.1626], ["Ga", 1.0, 0.3333, 0.1626], ["N", 0.0, 0.5, 0.1759], ["N", 0.1667, 0.8333, 0.1759], ["N", 0.0, 0.0, 0.1759], ["N", 0.1667, 0.3333, 0.1759], ["N", 0.3333, 0.6667, 0.1759], ["N", 0.3333, 0.1667, 0.1759], ["N", 0.5, 0.5, 0.1759], ["N", 0.6667, 0.8333, 0.1759], ["N", 0.5, 0.0, 0.1759], ["N", 0.6667, 0.3333, 0.1759], ["N", 0.8333, 0.6667, 0.1759], ["N", 0.8333, 0.1667, 0.1759], ["Ga", 0.0, 0.5, 0.2167], ["Ga", 0.1667, 0.8333, 0.2167], ["Ga", 0.0, 0.0, 0.2167], ["Ga", 0.1667, 0.3333, 0.2167], ["Ga", 0.3333, 0.6667, 0.2167], ["Ga", 0.3333, 0.1667, 0.2167], ["Ga", 0.5, 0.5, 0.2167], ["Ga", 0.6667, 0.8333, 0.2167], ["Ga", 0.5, 0.0, 0.2167], ["Ga", 0.6667, 0.3333, 0.2167], ["Ga", 0.8333, 0.6667, 0.2167], ["Ga", 0.8333, 0.1667, 0.2167], ["N", 0.1667, 0.6667, 0.2301], ["N", 0.3333, 1.0, 0.2301], ["N", 0.1667, 0.1667, 0.2301], ["N", 0.3333, 0.5, 0.2301], ["N", 0.5, 0.8333, 0.2301], ["N", 0.5, 0.3333, 0.2301], ["N", 0.6667, 0.6667, 0.2301], ["N", 0.8333, 1.0, 0.2301], ["N", 0.6667, 0.1667, 0.2301], ["N", 0.8333, 0.5, 0.2301], ["N", 0.0, 0.8333, 0.2301], ["N", 1.0, 0.3333, 0.2301], ["H", 0.3333, 1.0, 0.2514], ["H", 0.1667, 0.1667, 0.2514], ["H", 0.3333, 0.5, 0.2514], ["H", 0.5, 0.8333, 0.2514], ["H", 0.6667, 0.6667, 0.2514], ["H", 0.6667, 0.1667, 0.2514], ["H", 0.8333, 0.5, 0.2514], ["H", 0.0, 0.8333, 0.2514], ["H", 1.0, 0.3333, 0.2514], ["N", 0.1391, 0.8269, 0.6214], ["Ta", 0.5456, 0.8769, 0.6515], ["N", 0.5253, 0.3298, 0.9143], ["O", 0.9273, 0.3911, 0.8503], ["O", 0.3, 0.7853, 0.882], ["O", 0.9067, 0.8178, 0.7366], ["N", 0.6344, 0.0815, 0.8386], ["O", 0.827, 0.6437, 0.6273], ["O", 0.378, 0.0031, 0.7345], ["O", 0.8322, 0.2437, 0.7012], ["O", 0.6631, 0.3728, 0.6242], ["O", 0.317, 0.2449, 0.8809], ["O", 0.1071, 0.7434, 0.7241], ["Si", 0.2617, 0.4832, 0.9399], ["O", 0.1601, 0.2079, 0.8208], ["Ta", 0.4626, 0.9356, 0.8633], ["O", 0.4079, 0.5947, 0.7965], ["Ta", 0.3225, 0.1674, 0.7155], ["Si", 0.212, 0.0899, 0.8962], ["O", 0.6669, 0.0015, 0.6793], ["O", 0.2147, 0.7738, 0.9325], ["O", 0.1457, 0.4423, 0.8208], ["O", 0.5052, 0.0918, 0.8895], ["O", 0.6428, 0.0599, 0.7335], ["Si", 0.1979, 0.3474, 0.6801], ["Ta", 0.8616, 0.4696, 0.8764], ["Si", 0.7453, 0.0733, 0.7081], ["O", 0.5636, 0.4952, 0.9625], ["O", 0.0197, 0.5353, 0.6224], ["O", 0.6955, 0.6472, 0.9183], ["O", 0.8822, 0.1873, 0.6252], ["Si", 0.5975, 0.2581, 0.8918], ["Si", 0.9579, 0.7047, 0.7379], ["O", 0.8195, 0.9904, 0.9122], ["O", 0.465, 0.8727, 0.7682], ["Si", 0.661, 0.5064, 0.6364], ["O", 0.2868, 0.3017, 0.7], ["O", 0.9731, 0.6586, 0.7696], ["Ta", 0.1637, 0.1708, 0.7804], ["O", 0.1586, 0.315, 0.6196], ["Si", 0.2803, 0.9328, 0.9444], ["O", 0.1043, 0.1229, 0.9125], ["Ta", 0.6448, 0.4917, 0.7093], ["O", 0.2086, 0.5467, 0.9152], ["Si", 0.7664, 0.0522, 0.8277], ["O", 0.0634, 0.2133, 0.6669], ["O", 0.6657, 0.3222, 0.9615], ["Ta", 0.2489, 0.1108, 0.8339], ["Si", 0.9764, 0.3605, 0.8205], ["O", 0.0315, 0.5989, 0.8933], ["Ta", 0.9667, 0.1267, 0.9338], ["O", 0.5887, 0.8993, 0.8833], ["Si", 0.0173, 0.5398, 0.7726], ["O", 0.8325, 0.5611, 0.723], ["O", 0.1148, 0.0387, 0.7167], ["Ta", 0.0081, 0.6683, 0.6426], ["O", 0.9758, 0.4491, 0.7438], ["O", 0.3834, 0.8215, 0.6851], ["O", 0.9671, 0.2917, 0.9197], ["O", 0.344, 0.607, 0.9619], ["Si", 0.7485, 0.9329, 0.8816], ["O", 0.5233, 0.5183, 0.8777], ["O", 0.0075, 0.0339, 0.624], ["O", 0.5232, 0.3026, 0.7183], ["Ta", 0.5082, 0.7973, 0.7996], ["Si", 0.4256, 0.3877, 0.898], ["O", 0.1355, 0.8128, 0.6712], ["Si", 0.6947, 0.6604, 0.9514], ["O", 0.5817, 0.5909, 0.7245], ["O", 0.3538, 0.4309, 0.9221], ["O", 0.6569, 0.7738, 0.9627], ["O", 0.187, 0.0209, 0.7996], ["O", 0.3103, 0.4676, 0.6612], ["Si", 0.9646, 0.9838, 0.7313], ["O", 0.1701, 0.9227, 0.9678], ["O", 0.6494, 0.3261, 0.8606], ["Ta", 0.5477, 0.1755, 0.8198], ["O", 0.4199, 0.8077, 0.8314], ["Si", 0.4357, 0.5846, 0.643], ["N", 0.4494, 0.9666, 0.6302], ["O", 0.1817, 0.5931, 0.7775], ["N", 0.3307, 0.057, 0.6834], ["O", 0.5338, 0.7078, 0.665], ["Ta", 0.2927, 0.9857, 0.6428], ["Si", 0.0229, 0.183, 0.6332], ["O", 0.8529, 0.0181, 0.7166], ["O", 0.381, 0.6739, 0.6244], ["O", 0.6624, 0.8932, 0.6226], ["O", 0.4312, 0.9814, 0.9594], ["O", 0.3201, 0.1394, 0.6231], ["Si", 0.2404, 0.4977, 0.7923], ["O", 0.8198, 0.1649, 0.9619], ["Si", 0.5131, 0.0284, 0.7549], ["O", 0.9766, 0.0347, 0.9646], ["O", 0.428, 0.2614, 0.8248], ["O", 0.665, 0.5147, 0.6703], ["O", 0.8951, 0.1954, 0.8136], ["O", 0.1513, 0.3397, 0.9583], ["Ta", 0.8481, 0.3278, 0.9419], ["O", 0.9648, 0.5403, 0.6767], ["O", 0.3771, 0.0227, 0.8374], ["O", 0.8332, 0.6716, 0.9644], ["Ta", 0.2709, 0.8739, 0.7017], ["O", 0.9692, 0.4809, 0.962], ["N", 0.5283, 0.5269, 0.6247], ["Ta", 0.969, 0.4286, 0.705], ["O", 0.9945, 0.0599, 0.7621], ["O", 0.3026, 0.1944, 0.7555], ["Si", 0.5298, 0.3358, 0.9496], ["O", 0.9267, 0.4371, 0.7978], ["O", 0.1997, 0.3584, 0.7744], ["Si", 0.6846, 0.6357, 0.8848], ["O", 0.1531, 0.003, 0.8675], ["N", 0.549, 0.136, 0.7827], ["O", 0.2747, 0.0267, 0.9183], ["N", 0.6959, 0.905, 0.8082], ["O", 0.1308, 0.4226, 0.6999], ["O", 0.8379, 0.0422, 0.8574], ["N", 0.7644, 0.3415, 0.9065], ["Si", 0.1937, 0.6791, 0.9055], ["O", 0.7363, 0.7872, 0.8727], ["O", 0.3858, 0.2266, 0.964], ["O", 0.7966, 0.5963, 0.8722]]}, "structure_after_r2scan": {"lattice_angstrom": [[9.567, 5.524, 0.0], [-9.567, 5.524, 0.0], [0.0, 0.0, 47.932]], "sites_fractional": [["Ga", 0.0035, 0.502, 0.5838], ["Ga", 0.1657, 0.8333, 0.5829], ["Ga", 0.0013, 0.0042, 0.586], ["Ga", 0.167, 0.3337, 0.5823], ["Ga", 0.3381, 0.6682, 0.5858], ["Ga", 0.3307, 0.1666, 0.5846], ["Ga", 0.4996, 0.5015, 0.5856], ["Ga", 0.6685, 0.8428, 0.5857], ["Ga", 0.4942, 0.9968, 0.5892], ["Ga", 0.6655, 0.3358, 0.5865], ["Ga", 0.8335, 0.6688, 0.5841], ["Ga", 0.837, 0.1695, 0.5876], ["N", 0.172, 0.668, 0.5716], ["N", 0.3349, 0.0011, 0.5716], ["N", 0.1673, 0.1654, 0.5704], ["N", 0.3357, 0.5024, 0.5716], ["N", 0.4998, 0.8371, 0.5723], ["N", 0.4988, 0.3342, 0.5722], ["N", 0.6685, 0.6727, 0.5727], ["N", 0.835, 0.0042, 0.5719], ["N", 0.6651, 0.1662, 0.5753], ["N", 0.834, 0.5019, 0.572], ["N", 0.9969, 0.8354, 0.5717], ["N", 0.9984, 0.3356, 0.571], ["Ga", 0.1681, 0.6666, 0.531], ["Ga", 0.3349, 0.0007, 0.5313], ["Ga", 0.1667, 0.1657, 0.5306], ["Ga", 0.334, 0.5008, 0.5311], ["Ga", 0.4999, 0.8345, 0.5317], ["Ga", 0.4996, 0.3333, 0.5315], ["Ga", 0.6669, 0.6682, 0.5315], ["Ga", 0.8338, 0.0009, 0.5316], ["Ga", 0.6662, 0.1658, 0.5329], ["Ga", 0.8331, 0.4999, 0.5312], ["Ga", 0.9992, 0.8343, 0.531], ["Ga", 0.9989, 0.333, 0.5309], ["N", 0.0, 0.5, 0.5178], ["N", 0.1667, 0.8333, 0.5178], ["N", 0.0, 0.0, 0.5178], ["N", 0.1667, 0.3333, 0.5178], ["N", 0.3333, 0.6667, 0.5178], ["N", 0.3333, 0.1667, 0.5178], ["N", 0.5, 0.5, 0.5178], ["N", 0.6667, 0.8333, 0.5178], ["N", 0.5, 0.0, 0.5178], ["N", 0.6667, 0.3333, 0.5178], ["N", 0.8333, 0.6667, 0.5178], ["N", 0.8333, 0.1667, 0.5178], ["Ga", 0.0, 0.5, 0.477], ["Ga", 0.1667, 0.8333, 0.477], ["Ga", 0.0, 0.0, 0.477], ["Ga", 0.1667, 0.3333, 0.477], ["Ga", 0.3333, 0.6667, 0.477], ["Ga", 0.3333, 0.1667, 0.477], ["Ga", 0.5, 0.5, 0.477], ["Ga", 0.6667, 0.8333, 0.477], ["Ga", 0.5, 0.0, 0.477], ["Ga", 0.6667, 0.3333, 0.477], ["Ga", 0.8333, 0.6667, 0.477], ["Ga", 0.8333, 0.1667, 0.477], ["N", 0.1667, 0.6667, 0.4636], ["N", 0.3333, 1.0, 0.4636], ["N", 0.1667, 0.1667, 0.4636], ["N", 0.3333, 0.5, 0.4636], ["N", 0.5, 0.8333, 0.4636], ["N", 0.5, 0.3333, 0.4636], ["N", 0.6667, 0.6667, 0.4636], ["N", 0.8333, 1.0, 0.4636], ["N", 0.6667, 0.1667, 0.4636], ["N", 0.8333, 0.5, 0.4636], ["N", 0.0, 0.8333, 0.4636], ["N", 1.0, 0.3333, 0.4636], ["Ga", 0.1667, 0.6667, 0.4228], ["Ga", 0.3333, 1.0, 0.4228], ["Ga", 0.1667, 0.1667, 0.4228], ["Ga", 0.3333, 0.5, 0.4228], ["Ga", 0.5, 0.8333, 0.4228], ["Ga", 0.5, 0.3333, 0.4228], ["Ga", 0.6667, 0.6667, 0.4228], ["Ga", 0.8333, 1.0, 0.4228], ["Ga", 0.6667, 0.1667, 0.4228], ["Ga", 0.8333, 0.5, 0.4228], ["Ga", 0.0, 0.8333, 0.4228], ["Ga", 1.0, 0.3333, 0.4228], ["N", 0.0, 0.5, 0.4095], ["N", 0.1667, 0.8333, 0.4095], ["N", 0.0, 0.0, 0.4095], ["N", 0.1667, 0.3333, 0.4095], ["N", 0.3333, 0.6667, 0.4095], ["N", 0.3333, 0.1667, 0.4095], ["N", 0.5, 0.5, 0.4095], ["N", 0.6667, 0.8333, 0.4095], ["N", 0.5, 0.0, 0.4095], ["N", 0.6667, 0.3333, 0.4095], ["N", 0.8333, 0.6667, 0.4095], ["N", 0.8333, 0.1667, 0.4095], ["Ga", 0.0, 0.5, 0.3686], ["Ga", 0.1667, 0.8333, 0.3686], ["Ga", 0.0, 0.0, 0.3686], ["Ga", 0.1667, 0.3333, 0.3686], ["Ga", 0.3333, 0.6667, 0.3686], ["Ga", 0.3333, 0.1667, 0.3686], ["Ga", 0.5, 0.5, 0.3686], ["Ga", 0.6667, 0.8333, 0.3686], ["Ga", 0.5, 0.0, 0.3686], ["Ga", 0.6667, 0.3333, 0.3686], ["Ga", 0.8333, 0.6667, 0.3686], ["Ga", 0.8333, 0.1667, 0.3686], ["N", 0.1667, 0.6667, 0.3553], ["N", 0.3333, 1.0, 0.3553], ["N", 0.1667, 0.1667, 0.3553], ["N", 0.3333, 0.5, 0.3553], ["N", 0.5, 0.8333, 0.3553], ["N", 0.5, 0.3333, 0.3553], ["N", 0.6667, 0.6667, 0.3553], ["N", 0.8333, 1.0, 0.3553], ["N", 0.6667, 0.1667, 0.3553], ["N", 0.8333, 0.5, 0.3553], ["N", 0.0, 0.8333, 0.3553], ["N", 1.0, 0.3333, 0.3553], ["H", 0.3333, 1.0, 0.334], ["H", 0.1667, 0.1667, 0.334], ["H", 0.3333, 0.5, 0.334], ["H", 0.5, 0.8333, 0.334], ["H", 0.6667, 0.6667, 0.334], ["H", 0.6667, 0.1667, 0.334], ["H", 0.8333, 0.5, 0.334], ["H", 0.0, 0.8333, 0.334], ["H", 1.0, 0.3333, 0.334], ["Ga", 0.0008, 0.5001, 0.0005], ["Ga", 0.1659, 0.841, 0.0011], ["Ga", 0.9999, 0.9979, 0.0004], ["Ga", 0.1662, 0.331, 0.9978], ["Ga", 0.3355, 0.66, 0.9976], ["Ga", 0.3343, 0.1652, 0.9998], ["Ga", 0.5033, 0.4972, 0.0022], ["Ga", 0.6651, 0.8264, 0.9992], ["Ga", 0.4879, 0.9944, 0.9967], ["Ga", 0.6677, 0.3303, 0.0024], ["Ga", 0.8355, 0.666, 0.002], ["Ga", 0.8297, 0.1595, 0.0013], ["N", 0.1698, 0.6691, 0.0111], ["N", 0.3355, 0.003, 0.0149], ["N", 0.1678, 0.1672, 0.0124], ["N", 0.3331, 0.4935, 0.0131], ["N", 0.498, 0.8315, 0.0109], ["N", 0.5033, 0.3323, 0.0148], ["N", 0.6661, 0.6634, 0.0149], ["N", 0.8289, 0.9943, 0.0136], ["N", 0.6608, 0.1587, 0.0124], ["N", 0.8345, 0.4976, 0.0141], ["N", 0.9976, 0.8332, 0.0148], ["N", 0.9997, 0.3307, 0.0127], ["Ga", 0.1679, 0.6676, 0.0533], ["Ga", 0.3347, 0.0013, 0.0545], ["Ga", 0.1674, 0.1674, 0.0535], ["Ga", 0.3329, 0.4988, 0.0539], ["Ga", 0.4998, 0.8337, 0.0527], ["Ga", 0.5, 0.3331, 0.0549], ["Ga", 0.6666, 0.6667, 0.0548], ["Ga", 0.8324, 0.9985, 0.0541], ["Ga", 0.6647, 0.1642, 0.0538], ["Ga", 0.8335, 0.4999, 0.0547], ["Ga", 0.9998, 0.8339, 0.0548], ["Ga", 0.0006, 0.3329, 0.0538], ["N", 0.0, 0.5, 0.0675], ["N", 0.1667, 0.8333, 0.0675], ["N", 0.0, 0.0, 0.0675], ["N", 0.1667, 0.3333, 0.0675], ["N", 0.3333, 0.6667, 0.0675], ["N", 0.3333, 0.1667, 0.0675], ["N", 0.5, 0.5, 0.0675], ["N", 0.6667, 0.8333, 0.0675], ["N", 0.5, 0.0, 0.0675], ["N", 0.6667, 0.3333, 0.0675], ["N", 0.8333, 0.6667, 0.0675], ["N", 0.8333, 0.1667, 0.0675], ["Ga", 0.0, 0.5, 0.1084], ["Ga", 0.1667, 0.8333, 0.1084], ["Ga", 0.0, 0.0, 0.1084], ["Ga", 0.1667, 0.3333, 0.1084], ["Ga", 0.3333, 0.6667, 0.1084], ["Ga", 0.3333, 0.1667, 0.1084], ["Ga", 0.5, 0.5, 0.1084], ["Ga", 0.6667, 0.8333, 0.1084], ["Ga", 0.5, 0.0, 0.1084], ["Ga", 0.6667, 0.3333, 0.1084], ["Ga", 0.8333, 0.6667, 0.1084], ["Ga", 0.8333, 0.1667, 0.1084], ["N", 0.1667, 0.6667, 0.1217], ["N", 0.3333, 1.0, 0.1217], ["N", 0.1667, 0.1667, 0.1217], ["N", 0.3333, 0.5, 0.1217], ["N", 0.5, 0.8333, 0.1217], ["N", 0.5, 0.3333, 0.1217], ["N", 0.6667, 0.6667, 0.1217], ["N", 0.8333, 1.0, 0.1217], ["N", 0.6667, 0.1667, 0.1217], ["N", 0.8333, 0.5, 0.1217], ["N", 0.0, 0.8333, 0.1217], ["N", 1.0, 0.3333, 0.1217], ["Ga", 0.1667, 0.6667, 0.1626], ["Ga", 0.3333, 1.0, 0.1626], ["Ga", 0.1667, 0.1667, 0.1626], ["Ga", 0.3333, 0.5, 0.1626], ["Ga", 0.5, 0.8333, 0.1626], ["Ga", 0.5, 0.3333, 0.1626], ["Ga", 0.6667, 0.6667, 0.1626], ["Ga", 0.8333, 1.0, 0.1626], ["Ga", 0.6667, 0.1667, 0.1626], ["Ga", 0.8333, 0.5, 0.1626], ["Ga", 0.0, 0.8333, 0.1626], ["Ga", 1.0, 0.3333, 0.1626], ["N", 0.0, 0.5, 0.1759], ["N", 0.1667, 0.8333, 0.1759], ["N", 0.0, 0.0, 0.1759], ["N", 0.1667, 0.3333, 0.1759], ["N", 0.3333, 0.6667, 0.1759], ["N", 0.3333, 0.1667, 0.1759], ["N", 0.5, 0.5, 0.1759], ["N", 0.6667, 0.8333, 0.1759], ["N", 0.5, 0.0, 0.1759], ["N", 0.6667, 0.3333, 0.1759], ["N", 0.8333, 0.6667, 0.1759], ["N", 0.8333, 0.1667, 0.1759], ["Ga", 0.0, 0.5, 0.2167], ["Ga", 0.1667, 0.8333, 0.2167], ["Ga", 0.0, 0.0, 0.2167], ["Ga", 0.1667, 0.3333, 0.2167], ["Ga", 0.3333, 0.6667, 0.2167], ["Ga", 0.3333, 0.1667, 0.2167], ["Ga", 0.5, 0.5, 0.2167], ["Ga", 0.6667, 0.8333, 0.2167], ["Ga", 0.5, 0.0, 0.2167], ["Ga", 0.6667, 0.3333, 0.2167], ["Ga", 0.8333, 0.6667, 0.2167], ["Ga", 0.8333, 0.1667, 0.2167], ["N", 0.1667, 0.6667, 0.2301], ["N", 0.3333, 1.0, 0.2301], ["N", 0.1667, 0.1667, 0.2301], ["N", 0.3333, 0.5, 0.2301], ["N", 0.5, 0.8333, 0.2301], ["N", 0.5, 0.3333, 0.2301], ["N", 0.6667, 0.6667, 0.2301], ["N", 0.8333, 1.0, 0.2301], ["N", 0.6667, 0.1667, 0.2301], ["N", 0.8333, 0.5, 0.2301], ["N", 0.0, 0.8333, 0.2301], ["N", 1.0, 0.3333, 0.2301], ["H", 0.3333, 1.0, 0.2514], ["H", 0.1667, 0.1667, 0.2514], ["H", 0.3333, 0.5, 0.2514], ["H", 0.5, 0.8333, 0.2514], ["H", 0.6667, 0.6667, 0.2514], ["H", 0.6667, 0.1667, 0.2514], ["H", 0.8333, 0.5, 0.2514], ["H", 0.0, 0.8333, 0.2514], ["H", 1.0, 0.3333, 0.2514], ["N", 0.1379, 0.8256, 0.6215], ["Ta", 0.5474, 0.8772, 0.6521], ["N", 0.528, 0.3352, 0.9144], ["O", 0.9274, 0.391, 0.8509], ["O", 0.3003, 0.7884, 0.8828], ["O", 0.9051, 0.8177, 0.7375], ["N", 0.6343, 0.0838, 0.8389], ["O", 0.8259, 0.6428, 0.6272], ["O", 0.3755, 0.0044, 0.7351], ["O", 0.8308, 0.2438, 0.7023], ["O", 0.6615, 0.3722, 0.6239], ["O", 0.3207, 0.247, 0.8808], ["O", 0.1047, 0.7444, 0.7242], ["Si", 0.2631, 0.4861, 0.9398], ["O", 0.1643, 0.2137, 0.8219], ["Ta", 0.4625, 0.9387, 0.8642], ["O", 0.4088, 0.5957, 0.7974], ["Ta", 0.3191, 0.1675, 0.7161], ["Si", 0.2135, 0.0932, 0.8966], ["O", 0.6696, 0.0018, 0.6798], ["O", 0.212, 0.7759, 0.9331], ["O", 0.1459, 0.443, 0.8215], ["O", 0.5084, 0.0967, 0.89], ["O", 0.6373, 0.0586, 0.7336], ["Si", 0.1949, 0.3473, 0.6805], ["Ta", 0.8628, 0.4734, 0.8764], ["Si", 0.7437, 0.0734, 0.7091], ["O", 0.5633, 0.498, 0.9622], ["O", 0.017, 0.5357, 0.6222], ["O", 0.6967, 0.6504, 0.918], ["O", 0.8814, 0.1868, 0.6248], ["Si", 0.6008, 0.2628, 0.8924], ["Si", 0.9565, 0.7046, 0.7388], ["O", 0.8231, 0.9914, 0.912], ["O", 0.4607, 0.8736, 0.7687], ["Si", 0.6604, 0.5053, 0.6367], ["O", 0.2848, 0.3011, 0.6999], ["O", 0.975, 0.6608, 0.7703], ["Ta", 0.1634, 0.1723, 0.7816], ["O", 0.1575, 0.3132, 0.6193], ["Si", 0.2805, 0.9358, 0.9447], ["O", 0.1079, 0.131, 0.9123], ["Ta", 0.6439, 0.4915, 0.7096], ["O", 0.2089, 0.5497, 0.9154], ["Si", 0.7649, 0.0534, 0.8278], ["O", 0.0619, 0.2134, 0.6668], ["O", 0.6657, 0.3236, 0.9616], ["Ta", 0.2519, 0.1159, 0.835], ["Si", 0.9767, 0.3608, 0.8212], ["O", 0.032, 0.6026, 0.8937], ["Ta", 0.9678, 0.1293, 0.9338], ["O", 0.5906, 0.9036, 0.8836], ["Si", 0.0195, 0.5422, 0.7736], ["O", 0.8324, 0.5611, 0.7236], ["O", 0.1107, 0.04, 0.7172], ["Ta", 0.0064, 0.6668, 0.6432], ["O", 0.9802, 0.4533, 0.7447], ["O", 0.3849, 0.8256, 0.6845], ["O", 0.9663, 0.2932, 0.9195], ["O", 0.3464, 0.6097, 0.9618], ["Si", 0.7496, 0.935, 0.8816], ["O", 0.5251, 0.5201, 0.8772], ["O", 0.0058, 0.0331, 0.6238], ["O", 0.5197, 0.3028, 0.7182], ["Ta", 0.5053, 0.7991, 0.8002], ["Si", 0.4278, 0.3913, 0.8979], ["O", 0.1385, 0.8097, 0.6711], ["Si", 0.6953, 0.6626, 0.9512], ["O", 0.5788, 0.5923, 0.7228], ["O", 0.3542, 0.435, 0.9214], ["O", 0.6599, 0.7777, 0.9623], ["O", 0.1895, 0.0253, 0.8006], ["O", 0.3064, 0.4662, 0.6611], ["Si", 0.9627, 0.9842, 0.7327], ["O", 0.1709, 0.9267, 0.9681], ["O", 0.6522, 0.331, 0.8612], ["Ta", 0.5511, 0.1806, 0.8201], ["O", 0.4194, 0.8119, 0.8322], ["Si", 0.4331, 0.583, 0.6431], ["N", 0.4492, 0.9641, 0.6298], ["O", 0.184, 0.5961, 0.7786], ["N", 0.3248, 0.054, 0.6842], ["O", 0.5318, 0.7065, 0.665], ["Ta", 0.2932, 0.9818, 0.6433], ["Si", 0.0217, 0.1822, 0.6333], ["O", 0.8499, 0.0175, 0.718], ["O", 0.3785, 0.6708, 0.6241], ["O", 0.6608, 0.8914, 0.6228], ["O", 0.4315, 0.9833, 0.9594], ["O", 0.3158, 0.1315, 0.623], ["Si", 0.2419, 0.4992, 0.7933], ["O", 0.8191, 0.1658, 0.9617], ["Si", 0.5103, 0.0288, 0.7556], ["O", 0.979, 0.0368, 0.9643], ["O", 0.4304, 0.2648, 0.8249], ["O", 0.6665, 0.5119, 0.6704], ["O", 0.8947, 0.1966, 0.8136], ["O", 0.1531, 0.3422, 0.958], ["Ta", 0.8492, 0.3304, 0.9421], ["O", 0.9625, 0.5386, 0.677], ["O", 0.3804, 0.0278, 0.8382], ["O", 0.8333, 0.6721, 0.9641], ["Ta", 0.2717, 0.8739, 0.7025], ["O", 0.9724, 0.484, 0.9619], ["N", 0.5274, 0.5262, 0.6249], ["Ta", 0.9665, 0.4294, 0.706], ["O", 0.9935, 0.0599, 0.7635], ["O", 0.2994, 0.1949, 0.756], ["Si", 0.5307, 0.3387, 0.9497], ["O", 0.9276, 0.438, 0.7985], ["O", 0.1998, 0.3605, 0.775], ["Si", 0.6861, 0.6384, 0.8845], ["O", 0.1529, 0.0046, 0.8682], ["N", 0.5492, 0.1404, 0.7828], ["O", 0.2762, 0.03, 0.9185], ["N", 0.6927, 0.907, 0.8079], ["O", 0.1272, 0.4218, 0.7001], ["O", 0.8378, 0.0436, 0.8573], ["N", 0.767, 0.3465, 0.907], ["Si", 0.1931, 0.6819, 0.9061], ["O", 0.7348, 0.7889, 0.8722], ["O", 0.386, 0.2287, 0.9637], ["O", 0.7985, 0.6004, 0.8717]]}, "definitions": "The barrier for holes is the channel's valence edge less the insulator's, and that for electrons is the insulator's conduction edge less the channel's. By our own rule, the glass's valence edge passes over one filled level for every 20 anions, which in oxides usually puts it 0.2 to 0.7 eV under the highest, and with nitrogen can put it further. Its conduction edge passes over up to as many empty levels that are spread over fewer than ten atoms.", "run_times": ["r²SCAN and HSE06 on the channel's crystal (4 atoms): 11 s on 16 vCPUs (Intel Xeon).", "melt, quench and vibrations of the glass with PET-MAD, 6 runs (108 atoms): 1,920 to 2,164 s each on 4 vCPUs (AMD EPYC).", "r²SCAN relaxation of the glass in the DFT code, 6 runs (108 atoms): 183 to 544 s each on 16 vCPUs (AMD EPYC, Intel Xeon).", "levels of the glass in the DFT code, once with HSE06 and twice with dielectric-dependent PBE0, 6 runs (108 atoms): 189 to 518 s each on 16 vCPUs (AMD EPYC, Intel Xeon).", "melt and quench of the insulator on the channel with PET-MAD, 10 runs (291 atoms): 767 to 2,018 s each on 16 vCPUs (AMD EPYC, Intel Xeon).", "r²SCAN relaxation of the stack in the DFT code, 10 runs (381 atoms): 426 to 1,284 s each on 16 vCPUs (AMD EPYC, Intel Xeon)."]}